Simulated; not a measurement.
{"formula": "(H3O)LiSO4", "space_group": "Pna2_1", "property": "lattice thermal conductivity", "of": {"temperature_K": 600}, "method": {"name": "the phonons' Boltzmann equation with three-phonon, four-phonon and isotope scattering, and wave-like tunnelling between branches, on forces from r²SCAN", "program": "The DFT code, phono3py 4.13 and FourPhonon 1.3, with our own scripts for the force constants", "known_error": "In our tests near 300 K, some in PBEsol, crystals that were too anharmonic for this method or had imaginary modes came out at 0.3 to 4 times the measured value."}, "notes": ["The crystal is taken as perfectly ordered, and any mixing of its elements on one kind of site, as in a solid solution, would usually lower the conductivity, and greatly if their masses differ widely.", "An element's sites are numbered in the order in which the structure lists them.", "Wavevectors q are in the reciprocal axes of the conventional cell.", "The remaining notes are on the crystal's structure and ground state.", "The gap in r²SCAN is typically 20 to 30% too narrow, by our tests."], "caution": "Some of these results are doubtful; see the notes after them.", "values": {"conductivity_W_per_m_K": null}, "structure": {"cell": {"a": 8.425, "b": 8.345, "c": 5.622}, "sites": [["Li", "4a", 0.1989, 0.0825, 0], ["H", "4a", 0.01, 0.1793, 0.4846], ["H", "4a", 0.0926, 0.6471, 0.923], ["H", "4a", 0.1003, 0.3388, 0.3594], ["S", "4a", 0.1891, 0.9361, 0.5024], ["O", "4a", 0.0133, 0.2995, 0.4678], ["O", "4a", 0.0221, 0.9887, 0.5301], ["O", "4a", 0.1984, 0.7753, 0.4032], ["O", "4a", 0.2319, 0.554, 0.8396], ["O", "4a", 0.2322, 0.4427, 0.2392]], "relaxed_in": "r²SCAN", "starting_structure": "a calculated one from the Materials Cloud three-dimensional crystals database, as copied in the data set Massive Atomic Diversity"}, "ground_state": {"method": "r²SCAN", "program": "dft", "energy_above_hull_meV_per_atom": 10, "magnetic_order": "none"}, "notes_on_the_results": {"notes": ["The conductivity isn't settled, since the calculation gives its phonons a mean width of 21.8% of their frequencies, counting none as over 100%, which is too wide for the method, whose limit is 8%. That width may be the method's error, since the crystal has stiff bonds, with phonons up to 3024 cm⁻¹, and where such bonds swing, as in a molecular ion, this method can overstate four-phonon scattering. Without four-phonon scattering, whose calculated rates are unsure once they are so high, the mean width would be 6.6%. The fitted force constants give no imaginary phonon.", "The mesh of phonons is too coarse for it. The solution itself came to 1.56 W/(m K), as a mean over directions. That and the figures below may be far off, and count as no values. In our tests, crystals that were too anharmonic mostly came out at 0.4 to 0.9 times their measured conductivities, but CuI at 4 times. The force constants were fitted to the forces in 70 randomly displaced supercells, with Born charges found by perturbation theory with r²SCAN.", "By direction, the solution came to 1.67 W/(m K) along a, 1.92 along b and 1.09 along c. These values by direction aren't settled, since the mesh of phonons is too coarse for them.", "The heat capacity is 3.05 MJ/(m³ K). In displacements as large as classical thermal motion's, the cubic forces are 22% of the harmonic ones. The strongest bonds set that figure, which says little of a loosely held atom. Over all the modes, most of which carry little heat, the phonons' widths are on average 21.8% of their frequencies, and would be 6.6% without four-phonon scattering. Four-phonon collisions make 46% of the scattering of those that carry the heat.", "Half of the heat is carried by phonons below 42 cm⁻¹, and nine tenths below 155, in a spectrum that reaches 3024 and whose widest gap runs from 1676 to 2528. Half is carried by free paths of over 6.0 nm, in modes that hold 0.21% of the heat capacity. Half is carried by phonons that are faster than 2.6 km/s, and half by those that live longer than 2.3 ps. These medians follow whichever modes still carry the heat, so more scattering can raise them.", "By frequency, in steps of 50 cm⁻¹ from zero, the shares of the heat are 69, 16, 5, 2, 0, 0, 1, 0 and 2%, with 4% above 450. By branch, counted from the lowest at each wavevector, the first 6 carry 30, 25, 3, 22, 1 and 1%, and the other 114 together 17%.", "These are the 8 modes with the largest shares of the heat on this mesh of 175 wavevectors, each with its number of equivalent wavevectors, its frequency, speed and lifetime, and their joint share: branch 4 at q = (1/5, 0, 0), ×2, 42 cm⁻¹, 4.9 km/s, 4.4 ps, 8.3%; branch 4 at q = (0, 1/5, 0), ×2, 44 cm⁻¹, 5.3 km/s, 3.6 ps, 8.0%; branch 1 at q = (1/5, 0, 0), ×2, 22 cm⁻¹, 2.7 km/s, 10 ps, 6.1%; branch 1 at q = (0, 1/5, 0), ×2, 21 cm⁻¹, 2.5 km/s, 11 ps, 5.3%; branch 1 at q = (0, 0, 1/7), ×2, 22 cm⁻¹, 2.6 km/s, 7.7 ps, 4.4%; branch 2 at q = (0, 0, 1/7), ×2, 24 cm⁻¹, 2.9 km/s, 5.0 ps, 3.5%; branch 2 at q = (1/5, 0, 0), ×2, 23 cm⁻¹, 2.9 km/s, 5.0 ps, 3.1%; branch 2 at q = (0, 1/5, 0), ×2, 24 cm⁻¹, 2.9 km/s, 4.7 ps, 3.1%. The modes nearest Γ also stand for the longer waves that the mesh misses, so their shares, and those of the lowest frequencies, depend on the mesh. The four-phonon rates are sampled at random, so the lifetime and share of a mode that is scattered mostly that way can be far off.", "It would be 28% higher without four-phonon scattering, the same with one isotope of each element, and the same by relaxation times. Tunnelling between modes gives 82% of it, or 1.3 W/(m K), which is left out of the shares of the heat above. Our own correction for the longest sound waves, which phono3py's mesh samples poorly, gives 4% of the conductivity. In grains of 100 nm, whose walls scatter every phonon, it is 1.53 W/(m K), or 98% as much. That includes 1.3 W/(m K) of tunnelling, which was calculated again with the walls' scattering added to the modes' widths. Of the heat in those grains, tunnelling aside, half is carried below 42 cm⁻¹ and nine tenths below 180, and the lowest three branches carry 58%. Tunnelling isn't calculated again for the mean values without four-phonon scattering and with one isotope of each element, but is held at 1.3 W/(m K).", "By the fitted force constants, the lowest optical mode at Γ is 23 cm⁻¹, with 79% of its kinetic energy on O (37% on O2 and 22% on O3) and 14% on S; and the lowest mode of the waves that double the cell, at q = (0, 1/2, 0), is 44 cm⁻¹, with 67% of its kinetic energy on O (17% on O2 and 14% on O4) and 26% on S. Under 40 cm⁻¹ the fit can be off by tens of cm⁻¹, and can hide a weak instability. A mode can be low because its atoms are heavy, so these shares needn't show which atom is held most loosely.", "At 600 K its phonons are strongly damped. Heat then also shifts their frequencies, which is left out, and can change the value by a third or more. The widths and the four-phonon share may be too high, and the conductivity too low, since the crystal has stiff bonds, with phonons up to 3024 cm⁻¹, and where such bonds swing, as in a molecular ion, this method can overstate four-phonon scattering. Hydrogen's zero-point motion is large, and its effect on the force constants is left out. In our test, r²SCAN gave LiH 1.5 times its measured conductivity, and NaH 3 times a pressed pellet's.", "In its harmonic spectrum, by frozen waves, a mode at Γ or on the zone's boundary is too soft, beside the calculation's noise, to be sure of its frequency or that it's real."]}, "run_times": {"this_property": ["Drawing of randomly displaced supercells: 7 s on 4 vCPUs (AMD EPYC).", "r²SCAN single point, 74 runs: from 8 s (120 atoms, 3 k-points) to 37 s (200 atoms, 6 k-points) on 16 vCPUs (AMD EPYC), summing to 18 min.", "r²SCAN DFPT permittivity and Born charges with their ground state (40 atoms, 24 k-points, further k-points of its own for the field's response): 62 s on 4 vCPUs (AMD EPYC).", "phono3py and FourPhonon, phonon Boltzmann transport with three-phonon scattering and randomly sampled four-phonon processes, after a fit of force constants to given forces (40 atoms, 175 three-phonon q-points): 16 min on 16 vCPUs (AMD EPYC).", "Together these used 9.1 vCPU-hours."]}}